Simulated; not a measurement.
{"material": "Al₀.₄₃₇₅Ga₀.₅₆₂₅N/In₀.₀₆₂₅Al₀.₉₃₇₅N on AlN(0001)", "family": "junctions of wurtzite nitrides and oxides", "design": {"substrate": "AlN", "face": "0001", "first": "Al0.4375Ga0.5625N", "second": "In0.0625Al0.9375N"}, "junction": "Al₀.₄₃₇₅Ga₀.₅₆₂₅N/In₀.₀₆₂₅Al₀.₉₃₇₅N on AlN(0001)", "substrate": "AlN", "face": "0001", "method": "VASP. Each layer is strained to the substrate's lattice and relaxed in r²SCAN+rVV10. Its band edges are HSE06's, plus the shift that spin–orbit coupling gives the valence edge in r²SCAN. A superlattice of the two, relaxed in r²SCAN, lines them up. An alloy's conduction edge is the centre of its lowest unfolded valley.", "check_against_measurements": {"summary": "Against ten measured wurtzite junctions, all with GaN or ZnO as one side, changes in the barrier for holes were worse than predicting none. That comes from ScAlN on GaN, which missed a second-hand value (Jin et al., 2020, as quoted by Lonergan et al., 2026) by 0.79 eV. Our DFT code gives the same barrier within 0.01, and the cause is unchecked. Scandium was left out of these rules after that was seen. The other nine missed by 0.07 on average, where their measured barriers average only 0.11 and none is over 0.25, so they miss the bar too. Of four barriers for electrons, two came out at about half the measured value, and one at over twice it. Larger barriers are unchecked, and the gaps weren't scored.", "properties": {"barrier for electrons": {"bar": "missed, with only four measured junctions against the six needed, which were 0.18 eV off on barriers that average 0.33", "least_change_taken_as_resolved": "0.35 eV"}, "barrier for holes": {"bar": "missed, with an error in a change of 0.25 eV, or 0.09 without one junction with scandium, where predicting no change has 0.17 and the bar is half of that", "least_change_taken_as_resolved": "0.35 eV"}}, "failed": {"barrier for holes, counting one junction with scandium, which was then left out of the family": "an error in a change of 0.25 eV, against a bar of 0.09 and 0.17 for predicting no change"}}, "limits": "The atoms are at rest and the interfaces abrupt. Each layer is taken as coherent and uniform, whether or not it could be grown so. This method's gaps are mostly too small, by up to about 0.3 eV in cubic III–V compounds, 0.5 in cubic II–VI ones and 0.9 in ZnO, so it can close a narrow gap that is really open. On this polar face the layers' polarisation gives them fields. The barriers are the steps at the interfaces, without those. An alloy's small cell can split its top valence bands without any strain, which lifts its valence edge. The small cell also mixes the valleys, so the conduction edge can lie 0.3 eV above the cell's lowest level, and is then uncertain by about 0.1. The line-up is the mean over two cuts of the alloy's cell, of which the first is shown.", "definition": "A barrier is the step in energy that a carrier meets in passing from the first layer into the second, as the mean of the superlattice's two interfaces. For electrons it is the second layer's conduction edge less the first's, and for holes the first layer's valence edge less the second's.", "barriers_eV": {"HSE06": {"electrons": 0.431, "holes": 0.292}, "HSE06 with spin–orbit coupling": {"electrons": 0.431, "holes": 0.278}}, "alignment_as_calculated": "of type I, with both carriers in the first layer, though its smaller barrier is near enough to zero for the method's error to change the type", "fields_along_0001_in_the_superlattices_layers_MV_per_cm": [-2.4, 2.1], "first_layer": {"material": "Al0.4375Ga0.5625N", "cell": "one special quasirandom structure of 32 atoms", "unstrained_a_by_Vegards_law_A": 3.147, "mean_strain_in_plane_percent": -1.43, "strain_along_growth_axis_percent": 0.86, "mean_tensile_stress_in_plane_GPa": -6.8, "mean_bond_lengths_A": {"Al–N": 1.88, "Ga–N": 1.931}, "band_gap_eV": {"HSE06": 4.265, "HSE06 with spin–orbit coupling": 4.265}, "HSE06_valleys_above_conduction_edge_eV": {"Γ": [0.0], "U": [1.43, 1.43, 1.43], "K": [1.84], "M": [2.42, 2.45, 2.43]}, "r2SCAN_splitting_of_top_two_valence_bands_by_strain_and_the_cells_low_symmetry_eV": 0.019, "structure_before_relaxing": {"cell_A": [[6.204, 0.0, 0.0], [-3.102, 5.373, 0.0], [0.0, 0.0, 10.266]], "symbols": ["Al", "N", "Al", "N", "Ga", "N", "Ga", "N", "Al", "N", "Al", "N", "Ga", "N", "Ga", "N", "Ga", "N", "Ga", "N", "Al", "N", "Ga", "N", "Ga", "N", "Al", "N", "Ga", "N", "Al", "N"], "positions_A": [[-0.0, 1.791, 1.283], [-0.0, 1.791, 3.208], [1.551, 0.895, 3.85], [1.551, 0.895, 0.642], [-0.0, 1.791, 6.416], [-0.0, 1.791, 8.341], [1.551, 0.895, 8.983], [1.551, 0.895, 5.775], [-1.551, 4.477, 1.283], [-1.551, 4.477, 3.208], [-0.0, 3.582, 3.85], [-0.0, 3.582, 0.642], [-1.551, 4.477, 6.416], [-1.551, 4.477, 8.341], [-0.0, 3.582, 8.983], [-0.0, 3.582, 5.775], [3.102, 1.791, 1.283], [3.102, 1.791, 3.208], [4.653, 0.895, 3.85], [4.653, 0.895, 0.642], [3.102, 1.791, 6.416], [3.102, 1.791, 8.341], [4.653, 0.895, 8.983], [4.653, 0.895, 5.775], [1.551, 4.477, 1.283], [1.551, 4.477, 3.208], [3.102, 3.582, 3.85], [3.102, 3.582, 0.642], [1.551, 4.477, 6.416], [1.551, 4.477, 8.341], [3.102, 3.582, 8.983], [3.102, 3.582, 5.775]]}, "structure_after_relaxing": {"cell_A": [[6.204, 0.0, 0.0], [-3.102, 5.373, 0.0], [0.0, 0.0, 10.266]], "symbols": ["Al", "N", "Al", "N", "Ga", "N", "Ga", "N", "Al", "N", "Al", "N", "Ga", "N", "Ga", "N", "Ga", "N", "Ga", "N", "Al", "N", "Ga", "N", "Ga", "N", "Al", "N", "Ga", "N", "Al", "N"], "positions_A": [[0.005, 1.791, 1.303], [0.034, 1.807, 3.194], [1.549, 0.892, 3.833], [1.519, 0.875, 0.686], [0.009, 1.795, 6.4], [0.004, 1.795, 8.335], [1.555, 0.895, 8.999], [1.586, 0.912, 5.727], [-1.558, 4.476, 1.301], [-1.557, 4.477, 3.206], [-0.006, 3.58, 3.819], [-0.035, 3.564, 0.699], [-1.551, 4.477, 6.401], [-1.583, 4.459, 8.347], [-0.006, 3.583, 9.014], [-0.003, 3.583, 5.703], [3.1, 1.8, 1.299], [3.069, 1.814, 3.239], [4.655, 0.899, 3.855], [4.686, 0.917, 0.667], [3.093, 1.796, 6.402], [3.094, 1.831, 8.302], [4.646, 0.901, 8.983], [4.619, 0.913, 5.798], [1.562, 4.473, 1.297], [1.558, 4.439, 3.243], [3.109, 3.583, 3.849], [3.141, 3.601, 0.603], [1.551, 4.466, 6.41], [1.579, 4.454, 8.363], [3.105, 3.577, 8.979], [3.104, 3.543, 5.734]]}}, "second_layer": {"material": "In0.0625Al0.9375N", "cell": "one special quasirandom structure of 32 atoms", "unstrained_a_by_Vegards_law_A": 3.129, "mean_strain_in_plane_percent": -0.86, "strain_along_growth_axis_percent": 0.61, "mean_tensile_stress_in_plane_GPa": -4.1, "mean_bond_lengths_A": {"Al–N": 1.887, "In–N": 2.075}, "band_gap_eV": {"HSE06": 4.989, "HSE06 with spin–orbit coupling": 4.974}, "HSE06_valleys_above_conduction_edge_eV": {"Γ": [0.0], "U": [0.98, 0.98, 0.98], "K": [1.11], "M": [1.83, 1.83, 1.83]}, "r2SCAN_splitting_of_top_two_valence_bands_by_strain_and_the_cells_low_symmetry_eV": 0.031, "structure_before_relaxing": {"cell_A": [[6.204, 0.0, 0.0], [-3.102, 5.373, 0.0], [0.0, 0.0, 10.086]], "symbols": ["In", "N", "Al", "N", "Al", "N", "Al", "N", "Al", "N", "Al", "N", "Al", "N", "Al", "N", "Al", "N", "Al", "N", "Al", "N", "Al", "N", "Al", "N", "Al", "N", "Al", "N", "Al", "N"], "positions_A": [[-0.0, 1.791, 1.261], [-0.0, 1.791, 3.152], [1.551, 0.895, 3.782], [1.551, 0.895, 0.63], [-0.0, 1.791, 6.304], [-0.0, 1.791, 8.195], [1.551, 0.895, 8.826], [1.551, 0.895, 5.674], [-1.551, 4.477, 1.261], [-1.551, 4.477, 3.152], [-0.0, 3.582, 3.782], [-0.0, 3.582, 0.63], [-1.551, 4.477, 6.304], [-1.551, 4.477, 8.195], [-0.0, 3.582, 8.826], [-0.0, 3.582, 5.674], [3.102, 1.791, 1.261], [3.102, 1.791, 3.152], [4.653, 0.895, 3.782], [4.653, 0.895, 0.63], [3.102, 1.791, 6.304], [3.102, 1.791, 8.195], [4.653, 0.895, 8.826], [4.653, 0.895, 5.674], [1.551, 4.477, 1.261], [1.551, 4.477, 3.152], [3.102, 3.582, 3.782], [3.102, 3.582, 0.63], [1.551, 4.477, 6.304], [1.551, 4.477, 8.195], [3.102, 3.582, 8.826], [3.102, 3.582, 5.674]]}, "structure_after_relaxing": {"cell_A": [[6.204, 0.0, 0.0], [-3.102, 5.373, 0.0], [0.0, 0.0, 10.095]], "symbols": ["In", "N", "Al", "N", "Al", "N", "Al", "N", "Al", "N", "Al", "N", "Al", "N", "Al", "N", "Al", "N", "Al", "N", "Al", "N", "Al", "N", "Al", "N", "Al", "N", "Al", "N", "Al", "N"], "positions_A": [[-0.0, 1.791, 1.289], [-0.0, 1.791, 3.398], [1.572, 0.883, 3.831], [1.671, 0.826, 0.558], [0.0, 1.791, 6.292], [-0.0, 1.791, 8.209], [1.566, 0.887, 8.778], [1.564, 0.888, 5.72], [-1.54, 4.483, 1.237], [-1.545, 4.481, 3.16], [0.0, 3.606, 3.831], [0.0, 3.721, 0.558], [-1.559, 4.473, 6.305], [-1.564, 4.47, 8.189], [0.0, 3.599, 8.778], [-0.0, 3.597, 5.72], [3.102, 1.779, 1.237], [3.102, 1.784, 3.16], [4.632, 0.883, 3.831], [4.533, 0.826, 0.558], [3.102, 1.801, 6.305], [3.102, 1.806, 8.189], [4.638, 0.887, 8.778], [4.64, 0.888, 5.72], [1.54, 4.483, 1.237], [1.545, 4.481, 3.16], [3.102, 3.582, 3.762], [3.102, 3.582, 0.648], [1.559, 4.473, 6.305], [1.564, 4.47, 8.189], [3.102, 3.582, 8.821], [3.102, 3.582, 5.666]]}}, "superlattice_before_relaxing": {"cell_A": [[6.204, 0.0, 0.0], [-3.102, 5.373, 0.0], [0.0, 0.0, 30.542]], "symbols": ["Al", "N", "Al", "N", "Ga", "N", "Ga", "N", "Al", "N", "Al", "N", "Ga", "N", "Ga", "N", "Ga", "N", "Ga", "N", "Al", "N", "Ga", "N", "Ga", "N", "Al", "N", "Ga", "N", "Al", "N", "Al", "N", "Al", "N", "Al", "N", "Al", "N", "Ga", "N", "Ga", "N", "Ga", "N", "Al", "N", "In", "N", "Al", "N", "Al", "N", "Al", "N", "Al", "N", "Al", "N", "Al", "N", "Al", "N", "Al", "N", "Al", "N", "Al", "N", "Al", "N", "Al", "N", "Al", "N", "Al", "N", "Al", "N", "In", "N", "Al", "N", "Al", "N", "Al", "N", "Al", "N", "Al", "N", "Al", "N", "Al", "N"], "positions_A": [[0.005, 1.791, 1.303], [0.034, 1.807, 3.194], [1.549, 0.892, 3.833], [1.519, 0.875, 0.686], [0.009, 1.795, 6.4], [0.004, 1.795, 8.335], [1.555, 0.895, 8.999], [1.586, 0.912, 5.727], [-1.558, 4.476, 1.301], [-1.557, 4.477, 3.206], [-0.006, 3.58, 3.819], [-0.035, 3.564, 0.699], [-1.551, 4.477, 6.401], [-1.583, 4.459, 8.347], [-0.006, 3.583, 9.014], [-0.003, 3.583, 5.703], [3.1, 1.8, 1.299], [3.069, 1.814, 3.239], [4.655, 0.899, 3.855], [4.686, 0.917, 0.667], [3.093, 1.796, 6.402], [3.094, 1.831, 8.302], [4.646, 0.901, 8.983], [4.619, 0.913, 5.798], [1.562, 4.473, 1.297], [1.558, 4.439, 3.243], [3.109, 3.583, 3.849], [3.141, 3.601, 0.603], [1.551, 4.466, 6.41], [1.579, 4.454, 8.363], [3.105, 3.577, 8.979], [3.104, 3.543, 5.734], [0.005, 1.791, 11.569], [0.034, 1.807, 13.46], [1.549, 0.892, 14.099], [1.519, 0.875, 10.952], [-1.558, 4.476, 11.567], [-1.557, 4.477, 13.472], [-0.006, 3.58, 14.085], [-0.035, 3.564, 10.965], [3.1, 1.8, 11.565], [3.069, 1.814, 13.505], [4.655, 0.899, 14.121], [4.686, 0.917, 10.933], [1.562, 4.473, 11.563], [1.558, 4.439, 13.509], [3.109, 3.583, 14.115], [3.141, 3.601, 10.869], [-0.0, 1.791, 16.688], [-0.0, 1.791, 18.797], [1.572, 0.883, 19.23], [1.671, 0.826, 15.957], [-0.0, 1.791, 21.691], [-0.0, 1.791, 23.608], [1.566, 0.887, 24.177], [1.564, 0.888, 21.12], [-1.54, 4.483, 16.636], [-1.545, 4.481, 18.559], [-0.0, 3.606, 19.23], [-0.0, 3.721, 15.957], [-1.559, 4.473, 21.704], [-1.564, 4.47, 23.588], [-0.0, 3.599, 24.177], [0.0, 3.597, 21.12], [3.102, 1.779, 16.636], [3.102, 1.784, 18.559], [4.632, 0.883, 19.23], [4.533, 0.826, 15.957], [3.102, 1.801, 21.704], [3.102, 1.806, 23.588], [4.638, 0.887, 24.177], [4.64, 0.888, 21.12], [1.54, 4.483, 16.636], [1.545, 4.481, 18.559], [3.102, 3.582, 19.161], [3.102, 3.582, 16.047], [1.559, 4.473, 21.704], [1.564, 4.47, 23.588], [3.102, 3.582, 24.22], [3.102, 3.582, 21.065], [-0.0, 1.791, 26.783], [-0.0, 1.791, 28.892], [1.572, 0.883, 29.325], [1.671, 0.826, 26.052], [-1.54, 4.483, 26.732], [-1.545, 4.481, 28.654], [-0.0, 3.606, 29.325], [-0.0, 3.721, 26.052], [3.102, 1.779, 26.732], [3.102, 1.784, 28.654], [4.632, 0.883, 29.325], [4.533, 0.826, 26.052], [1.54, 4.483, 26.732], [1.545, 4.481, 28.654], [3.102, 3.582, 29.256], [3.102, 3.582, 26.142]]}, "superlattice_after_relaxing": {"cell_A": [[6.204, 0.0, 0.0], [-3.102, 5.373, 0.0], [0.0, 0.0, 30.542]], "symbols": ["Al", "N", "Al", "N", "Ga", "N", "Ga", "N", "Al", "N", "Al", "N", "Ga", "N", "Ga", "N", "Ga", "N", "Ga", "N", "Al", "N", "Ga", "N", "Ga", "N", "Al", "N", "Ga", "N", "Al", "N", "Al", "N", "Al", "N", "Al", "N", "Al", "N", "Ga", "N", "Ga", "N", "Ga", "N", "Al", "N", "In", "N", "Al", "N", "Al", "N", "Al", "N", "Al", "N", "Al", "N", "Al", "N", "Al", "N", "Al", "N", "Al", "N", "Al", "N", "Al", "N", "Al", "N", "Al", "N", "Al", "N", "Al", "N", "In", "N", "Al", "N", "Al", "N", "Al", "N", "Al", "N", "Al", "N", "Al", "N", "Al", "N"], "positions_A": [[0.004, 1.791, 1.269], [0.034, 1.808, 3.177], [1.546, 0.893, 3.824], [1.531, 0.865, 0.676], [0.009, 1.794, 6.395], [0.005, 1.795, 8.333], [1.554, 0.896, 8.996], [1.585, 0.913, 5.721], [-1.554, 4.476, 1.308], [-1.557, 4.476, 3.212], [-0.007, 3.577, 3.814], [-0.035, 3.579, 0.68], [-1.55, 4.478, 6.392], [-1.581, 4.462, 8.343], [-0.006, 3.583, 9.006], [-0.003, 3.581, 5.701], [3.1, 1.799, 1.305], [3.069, 1.815, 3.244], [4.659, 0.902, 3.849], [4.673, 0.906, 0.664], [3.092, 1.795, 6.394], [3.094, 1.829, 8.298], [4.647, 0.903, 8.979], [4.62, 0.914, 5.796], [1.558, 4.471, 1.31], [1.558, 4.438, 3.253], [3.11, 3.583, 3.849], [3.141, 3.604, 0.615], [1.55, 4.466, 6.402], [1.579, 4.456, 8.359], [3.105, 3.578, 8.965], [3.105, 3.543, 5.735], [0.006, 1.794, 11.571], [0.036, 1.812, 13.477], [1.565, 0.882, 14.074], [1.519, 0.878, 10.955], [-1.559, 4.474, 11.552], [-1.562, 4.472, 13.452], [-0.005, 3.602, 14.072], [-0.034, 3.563, 10.961], [3.102, 1.808, 11.554], [3.071, 1.827, 13.496], [4.644, 0.89, 14.096], [4.689, 0.92, 10.935], [1.567, 4.47, 11.548], [1.567, 4.434, 13.492], [3.112, 3.589, 14.122], [3.143, 3.602, 10.852], [0.015, 1.8, 16.705], [-0.001, 1.79, 18.807], [1.569, 0.882, 19.242], [1.672, 0.824, 15.948], [-0.003, 1.789, 21.698], [-0.002, 1.789, 23.609], [1.565, 0.886, 24.182], [1.562, 0.886, 21.125], [-1.538, 4.485, 16.641], [-1.546, 4.48, 18.561], [-0.003, 3.604, 19.243], [-0.001, 3.723, 15.947], [-1.561, 4.471, 21.713], [-1.565, 4.469, 23.592], [-0.0, 3.598, 24.182], [-0.002, 3.596, 21.125], [3.095, 1.783, 16.649], [3.095, 1.784, 18.566], [4.629, 0.881, 19.233], [4.537, 0.829, 16.024], [3.101, 1.799, 21.71], [3.102, 1.805, 23.589], [4.637, 0.886, 24.185], [4.638, 0.887, 21.119], [1.54, 4.475, 16.649], [1.542, 4.474, 18.566], [3.1, 3.581, 19.171], [3.105, 3.584, 16.044], [1.558, 4.472, 21.71], [1.563, 4.469, 23.59], [3.1, 3.581, 24.227], [3.101, 3.581, 21.069], [0.001, 1.791, 26.788], [0.002, 1.792, 28.889], [1.569, 0.879, 29.331], [1.672, 0.826, 26.052], [-1.54, 4.483, 26.732], [-1.544, 4.481, 28.648], [-0.005, 3.605, 29.333], [0.001, 3.72, 26.052], [3.101, 1.777, 26.738], [3.1, 1.783, 28.66], [4.635, 0.884, 29.326], [4.532, 0.825, 26.056], [1.539, 4.483, 26.738], [1.543, 4.479, 28.66], [3.106, 3.584, 29.259], [3.101, 3.581, 26.144]]}, "run_times": ["r²SCAN+rVV10 relaxation of a strained layer in VASP, 2 runs (32 atoms): 1,158 to 1,383 s each on 16 vCPUs (Intel Xeon).", "r²SCAN and HSE06 levels of a strained layer in VASP, 2 runs (32 atoms): 778 to 2,197 s each on 16 vCPUs (AMD EPYC).", "r²SCAN levels of a strained layer, without and with spin–orbit coupling, in VASP, 2 runs (32 atoms): 345 to 943 s each on 16 vCPUs (Intel Xeon).", "r²SCAN relaxation of the superlattice in VASP, 2 runs (96 atoms): 1,111 to 2,087 s each on 60 vCPUs (AMD EPYC, Intel Xeon)."]}